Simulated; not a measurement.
{"formula": "Fe3Si", "space_group": "Fm-3m", "property": "sound speeds, the Debye temperature, and rough estimates of the thermal conductivity", "method": {"name": "Christoffel's equation for sound, starting from the crystal as relaxed in vdW-DF3-opt2", "program": "VASP 6.6.1", "run_in": "vdW-DF3-opt2", "by_quantity": ["Debye temperature, longitudinal speed of sound, transverse speed of sound: vdW-DF3-opt2, from the elastic constants"], "in_general": "The elastic constants, from strained cells in the ground state's own method, give the speeds and the Debye temperature. Cahill's model gives the conductivity of a glass, and Slack's formula a rough one for the crystal, with no scattering calculated and the anharmonicity guessed from Poisson's ratio. In our test on 51 measured crystals, with r²SCAN's elastic constants, Slack's was typically off by a factor of 2.6, either way. The ground state's own program gives the stresses. Our own scripts fit the elastic constants to them, and apply the published formulas."}, "values": {"longitudinal_sound_speed_of_a_polycrystal_in_km/s": 6.94, "shear_sound_speed_of_a_polycrystal_in_km/s": 3.7, "Debye_mean_of_the_sound_speeds_in_km/s": 4.07, "highest_sound_speed_in_any_direction_in_km/s": 7.52, "lowest_sound_speed_in_any_direction_in_km/s": 2.79, "acoustic_impedance_of_a_polycrystal_in_MRayl": 52.3, "Debye_temperature_from_the_elastic_constants_in_K": 548, "least_lattice_thermal_conductivity_at_300_K_by_Cahill's_model_in_W/(m_K)": 1.31, "lattice_thermal_conductivity_at_300_K_by_Slack's_formula_in_W/(m_K)": null}, "structure": {"cell": {"a": 5.564}, "sites": [["Fe", "4a", 0, 0, 0], ["Fe", "8c", 0.25, 0.25, 0.25], ["Si", "4b", 0.5, 0.5, 0.5]], "relaxed_in": "vdW-DF3-opt2", "starting_structure": "a measured one from the Crystallography Open Database"}, "notes_on_the_results": {"notes": ["Sound, from the elastic constants by VASP's vdW-DF3-opt2: in a polycrystal 6.94 km/s lengthwise and 3.70 in shear, from a bulk modulus of 226 GPa, a shear modulus of 103 GPa and a density of 7.54 g/cm³. Its acoustic impedance is 52.3 MRayl.", "The three waves' speeds in km/s are 6.35, 4.46 and 4.46 along a. Over all directions they range from 2.79 to 7.52.", "Debye temperature: 548 K, from a mean speed of 4.07 km/s, which is over the single crystal's directions and weights the slowest waves most.", "Cahill's model gives 1.31 W/(m K) at 300 K for the conductivity that its lattice would have as a glass, which is roughly the least that it could have.", "In vdW-DF3-opt2 it is a metal, whose electrons carry and scatter heat, so Slack's estimate is left out."]}, "run_times": {"this_calculation": ["The learned potential PET-OMat, finite-difference Hessian to precondition DFT's relaxation, 3 runs (4 atoms): 1 to 9 s each on 4 vCPUs (AMD EPYC), summing to 19 s.", "VASP, vdW-DF3-opt2 relaxation in a fixed cell for the elastic constants, 3 runs (4 atoms, 19×19×19 k-mesh, spin-polarised): from 80 s (1 step) to 16 min (3 steps) on 16 vCPUs (AMD EPYC), summing to 28 min.", "Together these used 7.5 vCPU-hours."]}}